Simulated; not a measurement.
{"formula": "Sr2CaSnH2", "space_group": "Cmcm", "property": "effective masses", "method": {"name": "r²SCAN+rVV10 without spin–orbit coupling or phonons, as the bare bands' conductivity masses, averaged over each edge's carriers at 300 K", "program": "The DFT code and BoltzTraP2 26.3.1", "known_error": "In our tests against HSE06 with spin–orbit coupling, r²SCAN's mean masses were 8% off for the electrons of 12 semiconductors and 13% off for the holes of nine, which were mostly too light."}, "notes": ["A carrier's mass is the harmonic mean over directions.", "The distance to the next band is the least at one k-point, among the states within 0.1 eV of the edge.", "Spin–orbit coupling on its heavy atoms can change the masses markedly.", "Coordinates of k are in the reciprocal axes of the conventional cell."], "caution": "The crystal's structure or ground state is in some doubt; see the notes after the results.", "values": {"electron_mass_mₑ": 0.27, "electron_masses_by_direction_mₑ": {"along c": 0.13, "along b": 0.51, "along a": 0.65}, "electron_density_of_states_mass_mₑ": 0.34, "effective_density_of_conduction_states_at_300_K_per_cm3": 5e+18, "conduction_bottom_at": "Γ", "distance_to_the_next_conduction_band_eV": 0.62, "hole_mass_mₑ": 1.2, "hole_masses_by_direction_mₑ": {"along a": 0.63, "along b": 1.9, "along c": 2.7}, "hole_density_of_states_mass_mₑ": 2.6, "effective_density_of_valence_states_at_300_K_per_cm3": 1e+20, "valence_top_at": "near k = (0, 0, 0.13)", "distance_to_the_next_valence_band_eV": 0.07}, "structure": {"cell": {"a": 9.427, "b": 11.817, "c": 5.4}, "sites": [["Sr", "8g", 0.2031, 0.1164, 0.25], ["Ca", "4c", 0, 0.3987, 0.25], ["Sn", "4c", 0, 0.7991, 0.25], ["H", "8e", 0.356, 0, 0]], "relaxed_in": "r²SCAN+rVV10", "starting_structure": "a calculated one from the Open Quantum Materials Database"}, "ground_state": {"method": "r²SCAN+rVV10", "program": "dft", "energy_above_hull_meV_per_atom": 18, "magnetic_order": "none"}, "notes_on_the_results": {"notes": ["The valence band comes within 0.02 eV of its top at Γ too.", "The remaining notes are on the crystal's structure and ground state.", "At its size, the gap in r²SCAN+rVV10 is typically 20 to 40% too narrow, by our tests, and can be under half the real one."]}, "run_times": {"this_property": ["r²SCAN+rVV10 single point with band energies, 6 runs (12 atoms, 80 k-points): from 7 s (bands at 42 k-points) to 15 s (bands at 320 k-points) on 16 vCPUs (Intel Xeon), summing to 74 s.", "r²SCAN+rVV10 single point with band energies (12 atoms, 80 k-points, bands at 1 k-point): 15 s on 4 vCPUs (Intel Xeon).", "BoltzTraP2, band interpolation and Boltzmann transport (12 atoms, 5 bands, 725 irreducible k-points): 18 s on 4 vCPUs (AMD EPYC).", "Together these used 22 vCPU-minutes."]}}